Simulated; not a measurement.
{"material": "amorphous SiO₂/largely crystalline HfO₂ with an oxide layer of 75% Ac and 25% Ce", "family": "dipole layers between amorphous silica and largely crystalline hafnia", "design": {"dopant": "Ac", "codopant": "Ce", "share": 25}, "added_cations_1e14_per_cm2": {"Ac": 5.44, "Ce": 1.81}, "method": "Learned potentials made this structure. NEP89 quenched the two films, and PET-MAD relaxed them, and then, with every mass set to 25 u, melted the middle of the stack at 5000 K, held it at 3200 K for 4.5 ps, cooled it to 1400 K in 9 ps and then to 100 K, and relaxed it. r²SCAN at 500 eV (PAW, Γ point, dipole correction) then relaxed it for up to 12 steps, towards 0.12 eV/Å. Atoms tagged 0 stayed where the potentials put them, and those tagged 2 moved as one body. The undoped stacks' and crystalline oxides' values were calculated beforehand in the DFT code, with the same PAW files. A threshold shift is the vacuum step of a blank, which is the same stack with a layer of HfO₂, less this stack's.", "check_against_measurements": "This method missed its check: for six elements, differences between mean shifts were 0.32 V off, where 0.25 was allowed and predicting no change gives 0.44. That supports a large change's direction, and not its size. The other quantities are unchecked. No measured shift was compared for Ac. No measured shift was compared for Ce.", "limits": "There is no silicon channel, gate metal or fixed charge, and the layer was put at the interface by hand. The potentials have no explicit long-range electrostatics. PET-MAD's energies favour large dipoles more than r²SCAN's do, so it probably exaggerates differences between layers. The slab's free faces can set its gap. The melt's height is fixed by an assumed volume for each oxide, which the added thickness mostly repeats.", "note": "This is one small glass. Its step scatters from glass to glass by 0.6 to 1.2 V, depending on the layer, so only the mean of many is a prediction. A state's shares are as the DFT code divides it among the atoms, and another division would give other shares.", "zero_of_the_shifts": "The blank only adds HfO₂ to HfO₂, which should shift nothing, yet its vacuum step lies 0.26 ± 0.05 V from that of the stack with no layer, for an unknown cause. So the zero of these shifts is unsure by about that much, and those from the blank were mostly more negative than the measured ones.", "threshold_shift_of_all_cells_V": {"mean": -0.518, "standard_error": 0.067, "cells": 126, "mean_from_the_stack_with_no_layer": -0.249}, "r2SCAN": {"vacuum_step_hafnia_less_silica_eV": -1.725, "slab_gap_eV": 1.235, "highest_filled_state_shares": {"Si": 0.01, "O": 0.9, "Hf": 0.0, "Ac": 0.08, "Ce": 0.01}, "lowest_empty_state_shares": {"Si": 0.0, "O": 0.04, "Hf": 0.0, "Ac": 0.0, "Ce": 0.95}, "threshold_shift_V": -0.058, "largest_force_left_eV_per_angstrom": 0.079, "dopants": {"Ac": {"effective_coordination_number": 5.18, "oxygen_bond_angstrom": 2.52, "share_of_its_oxygens_on_Si": 0.56, "share_of_its_oxygens_on_Hf": 0.36}, "Ce": {"effective_coordination_number": 5.03, "oxygen_bond_angstrom": 2.237, "share_of_its_oxygens_on_Si": 0.45, "share_of_its_oxygens_on_Hf": 0.45}}, "Si_O_Si_bridges": 42, "oxygens_on_one_Si": 12, "O_O_bonds": 0}, "structure_from_the_learned_potentials": {"cell_angstrom": [10.5, 10.5, 30.0], "elements": "Si Si Si O O Si O Si O O O O O Si O Si O Si O O O Si O O Si O O O O O Si Si Si O Si Si O Si O O O O Si O Si O O O O O Si Si O O O Si Si O O O Si O O Si O O O O O O O O O O Hf O Hf Hf Hf O O Hf O O O O O O Hf Hf O Hf Hf O O Hf Hf O O Hf Hf Hf O O O Hf O Hf O Hf Hf O O O O O Hf O O Hf O O O O O O O O O O Hf O O O O O Hf O O Hf O O O Hf O O Ac O O O Ac Ce O Ac O O O Ac Ac Ce O O O O Ac", "tags": "011111111000010101011101111100100011001111100111110000000001000010010111211122221121122112212122121221212111221211121122111121211211222121222221111111111111111111111", "positions_angstrom": [[6.223, 4.49, 6.639], [5.302, 4.44, 9.372], [9.329, 1.972, 10.68], [5.728, 1.691, 12.457], [8.559, 8.065, 12.542], [2.559, 5.479, 9.824], [1.146, 4.867, 9.327], [3.478, 5.576, 12.875], [2.911, 5.168, 11.373], [4.187, 0.811, 5.988], [7.568, 8.087, 6.09], [6.368, 3.982, 8.167], [7.666, 4.291, 5.891], [8.874, 5.688, 16.407], [9.73, 7.758, 7.571], [7.06, 0.806, 12.133], [4.166, 2.169, 8.182], [6.985, 8.423, 12.826], [9.373, 4.705, 7.825], [0.033, 1.122, 11.214], [1.02, 7.875, 13.992], [2.329, 8.428, 13.183], [4.89, 8.663, 6.443], [3.42, 7.211, 13.034], [9.205, 6.962, 11.496], [5.898, 5.76, 10.101], [8.215, 6.828, 10.217], [6.995, 10.479, 10.778], [3.679, 10.112, 8.282], [10.27, 10.38, 7.299], [7.532, 0.206, 9.274], [9.988, 9.17, 8.312], [6.169, 7.696, 6.899], [6.127, 0.39, 8.464], [6.656, 7.188, 10.015], [4.466, 2.181, 11.478], [9.416, 6.224, 5.541], [9.2, 7.764, 6.036], [9.688, 3.487, 10.227], [3.266, 2.352, 12.463], [6.367, 7.82, 14.166], [0.095, 7.431, 10.844], [1.412, 8.189, 10.27], [8.571, 9.499, 8.99], [10.389, 3.931, 8.838], [6.236, 8.007, 11.393], [8.454, 1.523, 9.363], [5.222, 3.334, 10.582], [2.472, 7.099, 9.695], [9.324, 5.579, 12.314], [9.216, 4.729, 6.195], [3.746, 9.859, 6.662], [6.428, 7.874, 8.522], [5.076, 3.48, 6.033], [2.205, 9.547, 6.121], [0.645, 10.102, 5.965], [0.906, 2.618, 6.296], [0.977, 9.071, 8.932], [0.717, 1.18, 5.493], [3.791, 4.868, 8.916], [3.995, 2.358, 6.562], [5.842, 6.102, 6.6], [2.51, 2.918, 6.17], [4.596, 0.791, 8.945], [4.268, 0.905, 10.492], [0.59, 2.769, 7.916], [10.373, 3.712, 5.619], [1.982, 8.948, 11.602], [10.183, 8.895, 5.27], [2.35, 4.958, 13.879], [2.967, 9.772, 13.864], [8.462, 4.437, 17.382], [9.82, 4.748, 22.908], [3.117, 8.95, 19.46], [7.884, 4.891, 19.271], [4.948, 5.021, 13.175], [1.071, 0.613, 23.201], [6.32, 8.521, 24.298], [2.816, 3.275, 24.3], [6.32, 9.995, 22.908], [4.595, 0.89, 20.952], [9.861, 2.069, 20.674], [6.32, 2.023, 22.715], [1.258, 10.467, 17.361], [4.59, 6.494, 20.971], [4.568, 1.978, 24.673], [1.07, 1.983, 24.673], [4.744, 10.037, 16.987], [6.245, 2.289, 20.552], [9.82, 3.277, 24.3], [2.821, 9.998, 22.914], [9.933, 7.409, 20.514], [6.317, 3.274, 24.299], [4.759, 5.594, 17.044], [1.07, 7.231, 24.673], [9.823, 8.526, 24.302], [4.61, 10.288, 18.946], [2.82, 2.025, 22.714], [6.373, 0.983, 18.991], [4.57, 0.611, 23.199], [4.568, 5.86, 23.193], [7.989, 10.179, 19.188], [6.323, 7.272, 22.711], [8.28, 3.332, 20.459], [8.066, 1.978, 24.671], [1.158, 9.987, 19.411], [3.015, 3.467, 18.415], [2.842, 2.352, 20.585], [8.071, 7.228, 24.667], [1.069, 5.865, 23.197], [6.472, 7.441, 20.632], [1.066, 4.425, 24.726], [6.226, 3.675, 18.999], [0.51, 2.984, 17.297], [4.449, 3.496, 20.728], [4.568, 4.42, 24.721], [2.084, 1.821, 17.24], [8.232, 8.602, 20.505], [9.826, 2.027, 22.716], [2.821, 8.524, 24.3], [2.841, 1.01, 19.029], [8.441, 5.208, 14.922], [6.04, 8.914, 19.295], [7.992, 0.885, 21.054], [8.068, 4.421, 24.722], [8.02, 6.103, 21.054], [9.822, 9.998, 22.913], [9.733, 5.862, 19.162], [9.823, 0.715, 19.216], [6.319, 4.745, 22.908], [2.679, 7.304, 20.625], [8.23, 10.15, 17.215], [4.571, 7.226, 24.666], [2.819, 7.275, 22.713], [9.831, 7.277, 22.714], [6.846, 2.374, 14.832], [8.069, 5.86, 23.195], [2.785, 6.08, 18.999], [2.817, 4.748, 22.911], [8.07, 0.61, 23.2], [4.572, 9.668, 24.725], [8.068, 9.67, 24.725], [1.072, 9.674, 24.73], [4.546, 4.912, 18.826], [8.186, 7.101, 16.761], [6.999, 10.091, 13.214], [10.189, 8.904, 16.157], [0.973, 3.278, 20.243], [1.062, 8.606, 20.942], [10.112, 0.431, 14.942], [8.836, 2.027, 16.071], [1.034, 4.821, 18.489], [6.369, 6.245, 19.025], [1.222, 1.259, 13.31], [0.012, 5.877, 16.353], [2.898, 1.823, 15.495], [10.333, 8.556, 18.77], [5.849, 7.538, 16.503], [7.076, 4.196, 13.233], [0.298, 5.242, 14.043], [10.366, 3.237, 14.18], [8.204, 1.977, 11.975], [1.074, 6.081, 21.049], [1.143, 0.848, 21.074], [4.839, 0.729, 14.847]]}, "structure_after_r2SCAN": {"cell_angstrom": [10.5, 10.5, 30.0], "elements": "Si Si Si O O Si O Si O O O O O Si O Si O Si O O O Si O O Si O O O O O Si Si Si O Si Si O Si O O O O Si O Si O O O O O Si Si O O O Si Si O O O Si O O Si O O O O O O O O O O Hf O Hf Hf Hf O O Hf O O O O O O Hf Hf O Hf Hf O O Hf Hf O O Hf Hf Hf O O O Hf O Hf O Hf Hf O O O O O Hf O O Hf O O O O O O O O O O Hf O O O O O Hf O O Hf O O O Hf O O Ac O O O Ac Ce O Ac O O O Ac Ac Ce O O O O Ac", "tags": "011111111000010101011101111100100011001111100111110000000001000010010111211122221121122112212122121221212111221211121122111121211211222121222221111111111111111111111", "positions_angstrom": [[6.223, 4.49, 6.639], [5.312, 4.459, 9.357], [9.393, 1.909, 10.562], [5.884, 1.723, 12.352], [8.645, 8.085, 12.428], [2.555, 5.474, 9.802], [1.142, 4.878, 9.296], [3.579, 5.568, 12.791], [2.822, 5.129, 11.366], [4.187, 0.811, 5.988], [7.568, 8.087, 6.09], [6.368, 3.982, 8.167], [7.666, 4.291, 5.891], [9.051, 5.675, 16.235], [9.73, 7.758, 7.571], [7.184, 0.786, 12.097], [4.166, 2.169, 8.182], [7.074, 8.419, 12.748], [9.373, 4.705, 7.825], [0.126, 1.025, 10.936], [1.131, 7.736, 13.848], [2.428, 8.375, 13.074], [4.89, 8.663, 6.443], [3.545, 7.208, 12.852], [9.258, 6.947, 11.406], [5.909, 5.772, 10.081], [8.249, 6.813, 10.144], [7.048, 10.469, 10.749], [3.679, 10.112, 8.282], [10.27, 10.38, 7.299], [7.538, 0.212, 9.24], [9.988, 9.17, 8.312], [6.169, 7.696, 6.899], [6.127, 0.39, 8.464], [6.686, 7.185, 9.988], [4.572, 2.185, 11.451], [9.416, 6.224, 5.541], [9.2, 7.764, 6.036], [9.706, 3.462, 10.217], [3.43, 2.315, 12.509], [6.496, 7.761, 14.069], [0.162, 7.386, 10.784], [1.455, 8.179, 10.223], [8.571, 9.499, 8.99], [10.389, 3.931, 8.838], [6.286, 8.028, 11.342], [8.435, 1.547, 9.278], [5.268, 3.33, 10.528], [2.519, 7.092, 9.649], [9.384, 5.564, 12.206], [9.216, 4.729, 6.195], [3.746, 9.859, 6.662], [6.428, 7.874, 8.522], [5.076, 3.48, 6.033], [2.205, 9.547, 6.121], [0.645, 10.102, 5.965], [0.906, 2.618, 6.296], [0.977, 9.071, 8.932], [0.717, 1.18, 5.493], [3.796, 4.862, 8.912], [3.995, 2.358, 6.562], [5.842, 6.102, 6.6], [2.51, 2.918, 6.17], [4.596, 0.791, 8.945], [4.297, 0.9, 10.494], [0.59, 2.769, 7.916], [10.373, 3.712, 5.619], [2.023, 8.956, 11.536], [10.183, 8.895, 5.27], [2.541, 5.018, 13.923], [3.008, 9.715, 13.788], [8.639, 4.446, 17.237], [9.937, 4.917, 22.678], [3.222, 9.065, 19.25], [7.987, 5.007, 19.049], [5.047, 4.988, 12.949], [1.188, 0.782, 22.971], [6.436, 8.69, 24.068], [2.932, 3.443, 24.07], [6.436, 10.164, 22.678], [4.703, 1.032, 20.762], [9.965, 2.183, 20.436], [6.436, 2.191, 22.485], [1.349, 10.557, 17.188], [4.703, 6.661, 20.802], [4.684, 2.147, 24.443], [1.186, 2.152, 24.443], [4.84, 10.138, 16.818], [6.358, 2.42, 20.324], [9.936, 3.445, 24.07], [2.938, 10.167, 22.684], [10.066, 7.515, 20.279], [6.433, 3.442, 24.07], [4.913, 5.666, 16.754], [1.186, 7.4, 24.444], [9.939, 8.694, 24.072], [4.711, 10.416, 18.736], [2.937, 2.194, 22.484], [6.473, 1.108, 18.787], [4.686, 0.78, 22.97], [4.684, 6.028, 22.963], [8.073, 10.281, 18.98], [6.439, 7.44, 22.481], [8.388, 3.451, 20.236], [8.182, 2.147, 24.441], [1.284, 10.087, 19.208], [3.121, 3.563, 18.132], [2.955, 2.483, 20.362], [8.187, 7.397, 24.437], [1.186, 6.033, 22.967], [6.579, 7.55, 20.399], [1.182, 4.594, 24.496], [6.34, 3.789, 18.774], [0.623, 3.094, 17.078], [4.554, 3.614, 20.484], [4.685, 4.588, 24.491], [2.17, 1.896, 17.028], [8.36, 8.695, 20.245], [9.942, 2.196, 22.486], [2.937, 8.692, 24.07], [2.971, 1.127, 18.827], [8.674, 5.149, 14.767], [6.127, 9.038, 19.118], [8.108, 1.013, 20.849], [8.184, 4.589, 24.492], [8.127, 6.221, 20.831], [9.939, 10.166, 22.683], [9.871, 5.93, 18.974], [9.913, 0.814, 18.999], [6.435, 4.914, 22.678], [2.808, 7.417, 20.386], [8.303, 10.11, 17.051], [4.688, 7.395, 24.436], [2.935, 7.444, 22.483], [9.947, 7.446, 22.484], [6.986, 2.338, 14.67], [8.185, 6.029, 22.965], [2.922, 6.168, 18.771], [2.933, 4.916, 22.681], [8.186, 0.778, 22.97], [4.688, 9.837, 24.495], [8.185, 9.838, 24.496], [1.188, 9.842, 24.5], [4.654, 4.982, 18.486], [8.373, 7.086, 16.593], [7.072, 10.072, 13.169], [10.36, 8.864, 15.985], [1.077, 3.394, 19.982], [1.178, 8.729, 20.754], [10.21, 0.351, 14.73], [8.987, 2.012, 15.87], [1.148, 4.909, 18.223], [6.458, 6.361, 18.794], [1.298, 1.15, 13.083], [0.193, 5.891, 16.217], [2.909, 1.869, 15.294], [10.529, 8.594, 18.564], [6.041, 7.723, 16.42], [7.21, 4.197, 13.086], [0.469, 5.21, 13.861], [10.528, 3.206, 13.946], [8.375, 1.89, 11.927], [1.207, 6.205, 20.83], [1.248, 0.986, 20.854], [4.893, 0.846, 14.631]]}, "run_times": ["melt and quench of 2 cells with the learned potential PET-MAD, 64 runs (165 atoms): 2,107 to 7,137 s each on 4 vCPUs (AMD EPYC, Intel Xeon).", "r²SCAN relaxation, 128 runs (165 atoms): 450 to 18,720 s each on 16 vCPUs (AMD EPYC, Intel Xeon).", "HSE06 single point, 4 runs (165 atoms): 809 to 3,202 s each on 16 vCPUs (AMD EPYC, Intel Xeon)."]}